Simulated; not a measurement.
{"formula": "AgHI2", "space_group": "Pccm", "property": "band gap", "method": {"name": "HSE06, without phonons or spin–orbit coupling, but for the values that name the coupling", "program": "dft", "known_error": "In our tests on 80 compounds of Cu or Ag, HSE06 missed the measured gap by 0.35 eV on average, and was usually too narrow."}, "notes": ["The change that spin–orbit coupling makes to the gap is from HSE06 made self-consistent with it."], "values": {"band_gap_eV": 3.62, "gap_type": "direct", "valence_top_at": "Γ", "conduction_bottom_at": "Γ", "least_direct_gap_eV": 3.62, "band_gap_with_spin_orbit_eV": 3.32, "least_direct_gap_with_spin_orbit_eV": 3.32}, "structure": {"cell": {"a": 5.991, "b": 6.029, "c": 6.625}, "sites": [["Ag", "2e", 0, 0, 0.25], ["H", "2d", 0.5, 0, 0], ["I", "4q", 0.2948, 0.2463, 0]], "relaxed_in": "r²SCAN+rVV10", "starting_structure": "a calculated one from the Alexandria database"}, "ground_state": {"method": "r²SCAN+rVV10", "program": "dft", "energy_above_hull_meV_per_atom": 42, "band_gap_eV": 2.98, "band_gap_with_spin_orbit_eV": 2.72, "magnetic_order": "none"}, "run_times": {"this_property": ["HSE06 single point with band energies (8 atoms, 54 k-points, bands at 7 k-points): 28 s on 16 vCPUs (Intel Xeon).", "HSE06 single point (8 atoms, 3×3×3 k-mesh): 11 s on 16 vCPUs (Intel Xeon).", "HSE06+SOC single point (8 atoms, 3×3×3 k-mesh): 54 s on 16 vCPUs (Intel Xeon).", "Together these used 25 vCPU-minutes."]}}